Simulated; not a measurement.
{"formula": "FeRhF6", "space_group": "R-3", "property": "band gap and magnetic moments under pressure", "method": {"name": "r²SCAN+U (U = 2.5 eV on Fe), from cells of slightly less and more volume with the shape and atoms relaxed, at 0 K", "program": "dft", "known_error": "In our tests of r²SCAN on nine mostly stiff crystals without moments, the gap's dE/d ln V was on average 1.0 eV from the measured one and its dE/dP 7 meV per GPa, though a soft crystal's error per GPa can be many times that, and those tests say nothing of a magnet's slopes."}, "notes": ["The remaining notes are on the crystal's structure and ground state.", "In our tests on five chlorides and bromides, the gap in r²SCAN with a U was up to 1.5 eV too narrow. We have tested no fluoride, whose gap may be several eV too narrow.", "r²SCAN+U can choose the wrong magnetic order, or give one to a crystal that really has none."], "caution": "Some of these results are doubtful; see the notes after them.", "structure": {"cell": {"a": 4.967, "c": 13.601}, "sites": [["Fe", "3a", 0, 0, 0], ["Rh", "3b", 0, 0, 0.5], ["F", "18f", 0.0028, 0.3598, 0.7489]], "relaxed_in": "r²SCAN+U (U = 2.5 eV on Fe)", "starting_structure": "a calculated one from the Alexandria database"}, "values": {"gap_slope_with_pressure_meV_per_GPa": 22.7, "gap_slope_with_log_volume_eV": -0.9, "least_direct_gap_slope_with_log_volume_eV": -1.12, "log_moment_slope_with_log_volume": 0.03, "hydrostatic_bulk_modulus_GPa": 39.5}, "ground_state": {"method": "r²SCAN+U", "program": "dft", "energy_above_hull_meV_per_atom": 22, "band_gap_eV": 1.51, "magnetic_order": "ferromagnetic"}, "notes_on_the_results": {"notes": ["With 2% less and more volume (steps of 0.02 in ln V), and the shape and atoms relaxed, in the same magnetic order, the pressure changes by +0.87 and −0.71 GPa, which is a bulk modulus of 39.5 GPa. Each 1% of volume changes a by 0.51% and c by −0.02%.", "The r²SCAN+U gap changes by +18 meV when squeezed and by −18 meV when stretched, so dE/d ln V is −0.90 eV and dE/dP is 22.7 meV per GPa.", "The least direct gap changes by +22 meV when squeezed and by −23 meV when stretched, so its dE/d ln V is −1.12 eV and its dE/dP is 28.4 meV per GPa.", "The integral of the spin density's size, which is 0.64 μB per atom, changes by −0.05% when squeezed and by +0.05% when stretched, so d ln m/d ln V is 0.03. The net moment doesn't change.", "A slope of under 1 eV in the volume is within the method's error, so even its sign is unsure."]}, "run_times": {"this_property": ["r²SCAN+U relaxation in a fixed cell, 5 runs (8 atoms, 432 k-points, spin-polarised): from 8 s (1 step) to 17 s (4 steps) on 16 vCPUs (AMD EPYC), summing to 62 s.", "r²SCAN+U single point with band energies, 3 runs (8 atoms, 432 k-points, spin-polarised): from 7 s to 9 s (both of those: bands at 43 k-points) on 16 vCPUs (AMD EPYC), summing to 24 s.", "Together these used 23 vCPU-minutes."]}}